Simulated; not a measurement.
{"formula": "Cs2Mo5O16", "space_group": "C2/c", "property": "spin–orbit splittings at the band edges", "method": {"name": "r²SCAN with spin–orbit coupling", "program": "dft", "known_error": "In our tests on 11 semiconductors with no atom heavier than tellurium, r²SCAN's split-off energies were typically 5% under the measured ones (in Carrier and Wei, arXiv:cond-mat/0403409), while its gaps are usually too narrow, and its spin splittings have had only one test against measurement (Sakano et al., arXiv:1205.3005)."}, "notes": ["The bands, and so the gap, were made self-consistent with spin–orbit coupling, with no atom moved.", "The crystal has an inversion, which with time reversal keeps every level twofold, so no band's spins are split.", "Coordinates of k are in the reciprocal axes of the conventional cell.", "The remaining notes are on the crystal's structure and ground state.", "In a wide-gap oxide of Ti, V, Nb, Ta, Mo or W, the gap in r²SCAN is typically 0 to 15% below the measured edge of absorption, by our tests."], "structure": {"cell": {"a": 21.689, "b": 5.542, "c": 14.365, "beta": 122.17}, "sites": [["Cs", "8f", 0.2206, 0.1593, 0.3351], ["Mo", "4e", 0, 0.1373, 0.25], ["Mo", "8f", 0.062, 0.3303, 0.6086], ["Mo", "8f", 0.1083, 0.2154, 0.9642], ["O", "8f", 0.0096, 0.1802, 0.6598], ["O", "8f", 0.0287, 0.3271, 0.1857], ["O", "8f", 0.0565, 0.3935, 0.02], ["O", "8f", 0.071, 0.1046, 0.5351], ["O", "8f", 0.0964, 0.0357, 0.3653], ["O", "8f", 0.1341, 0.4515, 0.9171], ["O", "8f", 0.149, 0.3639, 0.7199], ["O", "8f", 0.1884, 0.146, 0.0852]], "relaxed_in": "r²SCAN", "starting_structure": "a measured one from the Crystallography Open Database"}, "values": {"r²SCAN_gap_without_the_coupling_eV": 3.33, "r²SCAN_gap_with_the_coupling_eV": 3.33, "valence_top_at": "near k = (0.08, 0, −0.5)", "conduction_bottom_at": "near k = (0.5, 0, 0)", "valence_spin_splitting_meV": 0, "valence_spin_splitting_coefficient_α_eV_Å": 0, "conduction_spin_splitting_meV": 0, "conduction_spin_splitting_coefficient_α_eV_Å": 0}, "ground_state": {"method": "r²SCAN", "program": "dft", "energy_above_hull_meV_per_atom": 0, "magnetic_order": "none"}, "notes_on_the_results": {"notes": ["Without the coupling, neither edge is a threefold level that lies clear of the other bands, so no split-off energy is given."]}, "run_times": {"this_property": ["r²SCAN+SOC single point with band energies (46 atoms, 24 k-points, with a search for the band edges over many further k-points): 72 s on 16 vCPUs (AMD EPYC)."]}}